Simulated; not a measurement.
{"formula": "Eu(SeO3)Cl", "space_group": "Pnma", "property": "relaxed structure and formation energy", "method": {"name": "r²SCAN", "program": "dft", "known_error": "On oxides and halides in our tests, it missed measured formation enthalpies by 0.07 eV per atom and volumes by 1% on average. Its competing phases and elements may have used any of our builds. Put on one zero, their energies agreed within 0.13 meV per atom in nine of ten, but about one magnetic run in fifty ended in another state."}, "notes": ["A learned potential took the relaxation's first steps, and DFT finished it. No distortion of lower symmetry was looked for, except any that an order of spins or orbitals brings, so the crystal may be unstable against one.", "The hull is built from a list of measured and predicted phases of these elements, in the same method. Most of those were relaxed by a learned potential and then loosely by DFT, which in a few left the potential's cell as it was.", "A label such as O1 counts that element's sites, in the structure's order.", "Our list of phases has no other structure of this formula, so none was compared.", "r²SCAN puts Eu's filled 4f levels too high, which narrows the gap of a compound of divalent Eu or closes it, and its volume can be 5% too small. It also binds trivalent Eu too weakly, by about 0.6 eV for each Eu atom beyond its usual error, in our test against measurement.", "Its gap is called direct or indirect in the zone of the magnetic cell, which is twice as large as the crystal's primitive cell and folds its bands.", "Beside the open 4f shell of trivalent Ce, Eu or Yb, the gap in r²SCAN usually opens at the 4f levels, and was 4 to 8 times too narrow in our tests on five oxides.", "r²SCAN can choose the wrong magnetic order, or give one to a crystal that really has none."], "caution": "Some of these results are doubtful; see the notes after them.", "structure": {"cell": {"a": 7.311, "b": 7.104, "c": 8.96}, "sites": [["Eu", "4c", 0.1107, 0.25, 0.0402], ["Se", "4c", 0.2139, 0.25, 0.6345], ["Cl", "4c", 0.453, 0.25, 0.1794], ["O", "4c", 0.2567, 0.25, 0.8186], ["O", "8d", 0.1422, 0.5754, 0.0715]], "relaxed_in": "r²SCAN", "before_relaxation": {"source": "a calculated one from the Materials Project", "space_group": "Pnma", "cell": {"a": 7.398, "b": 7.213, "c": 9.108}, "sites": [["Eu", "4c", 0.1107, 0.25, 0.0408], ["Se", "4c", 0.2111, 0.25, 0.6314], ["Cl", "4c", 0.4501, 0.25, 0.1802], ["O", "4c", 0.2537, 0.25, 0.8158], ["O", "8d", 0.1464, 0.5748, 0.0684]]}}, "values": {"formation_energy_eV_per_atom": -1.92, "energy_above_hull_meV_per_atom": 0, "cohesive_energy_eV_per_atom": 4.34, "band_gap_eV": 0.49, "gap_is_direct": false, "least_direct_gap_eV": 0.5, "density_g_per_cm3": 4.49, "volume_Å3_per_atom": 19.39, "magnetic_order": "antiferromagnetic", "kind_of_order_is_decided_in_this_method": false, "net_moment_μB_per_formula_unit": 0.0, "dimensions_of_bonding": 3, "is_polar": false, "nearest_neighbours_Å": {"Se–O": 1.68, "Eu–O": 2.25, "Eu–Cl": 2.76}, "neighbours": {"Eu": "5 O (1 at 2.25, 2 at 2.34 and 2 at 2.44 Å) and 2 Cl at 2.76 and 2.80 Å [distorted EuO₅Cl₂ pentagonal bipyramid]", "Se": "3 O (1 at 1.68 and 2 at 1.72 Å) [SeO₃ trigonal pyramid]", "Cl": "2 Eu at 2.76 and 2.80 Å (141° apart)", "O1": "1 Se at 1.68 Å and 1 Eu at 2.25 Å", "O2": "1 Se at 1.72 Å and 2 Eu at 2.34 and 2.44 Å"}, "shortest_distances_of_other_pairs_Å": {"Eu–Eu": 3.97}, "lowest_mixture_of_other_formulas": [{"formula": "Eu2(SeO3)3", "space_group": "P-1", "share_of_atoms": 0.672, "formation_energy_eV_per_atom": -1.774, "structure_is_by_analogy": true}, {"formula": "Eu2Cl5", "space_group": "C2/c", "share_of_atoms": 0.212, "formation_energy_eV_per_atom": -2.617, "structure_is_by_analogy": true}, {"formula": "Eu2(SeO4)3", "space_group": "R-3c", "share_of_atoms": 0.086, "formation_energy_eV_per_atom": -1.494, "structure_is_by_analogy": true}, {"formula": "SeOCl2", "space_group": "P2_1/c", "share_of_atoms": 0.03, "formation_energy_eV_per_atom": -0.553, "structure_is_by_analogy": true}], "energy_above_that_mixture_meV_per_atom": -28}, "notes_on_the_results": {"notes": ["Through its 2 Cl and 5 O, Eu shares edges with 2 Eu and 1 Se, and corners with 2 Eu and 3 Se. Through its 3 O, Se shares an edge with 1 Eu, and corners with 3 Eu.", "The formation energy is relative to distorted bcc Eu (antiferromagnetic in r²SCAN), trigonal Se, Cl₂ molecules and O₂ molecules.", "Its Eu has a moment of about 6 μB, which marks it as trivalent, or nearly so. The real trivalent ion has no moment in its ground state, since its orbital moment, which is left out here, cancels its spin. r²SCAN also puts its one empty majority-spin 4f level at or just above the Fermi level, which closes any real gap or makes it far too narrow.", "The magnetic order is undecided, since the states that were compared may fill their orbitals differently.", "In its magnetic order, a distortion strains the crystal by up to 0.4% and shifts atoms by up to 0.03 Å, which is averaged out in the structure that is given."]}, "run_times": {"relaxation_and_ground_state": ["r²SCAN single point (24 atoms, 24 k-points, spin-polarised): 39 s on 4 vCPUs (AMD EPYC).", "r²SCAN single point, 18 runs (spin-polarised): from 13 s (24 atoms, 48 k-points, light settings) to 56 s (48 atoms, 54 k-points) on 16 vCPUs, summing to 8.0 min.", "r²SCAN relaxation (24 atoms, 48 k-points, spin-polarised, 7 steps): 3.7 min on 16 vCPUs (AMD EPYC).", "r²SCAN relaxation (48 atoms, 24 k-points, spin-polarised, 7 steps): 66 s on 16 vCPUs (AMD EPYC).", "r²SCAN single point with band energies, 2 runs (48 atoms, 54 k-points, spin-polarised): 1.8 min (bands at 35 k-points) and 3.1 min (bands at 77 k-points) on 16 vCPUs (AMD EPYC).", "Together these used 4.8 vCPU-hours."]}}